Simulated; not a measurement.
{"formula": "KI", "space_group": "Pm-3m", "property": "electronic permittivity and Born charges", "method": {"name": "HSE06 perturbation theory, with the ions held, on the structure from r²SCAN+rVV10", "program": "dft", "known_error": "In our tests of HSE06 on 19 crystals without moments, the electronic permittivity was typically 2% from the measured one, and at worst 35% too low."}, "notes": ["The indices and the reflectance, at normal incidence, hold well below the gap and above the vibrations, and the polarisability is by Clausius and Mossotti's relation.", "The structure's stability wasn't tested in HSE06.", "The values leave out spin–orbit coupling.", "The remaining notes are on the crystal's structure and ground state.", "A real form can lie above another if it is made at high pressure or temperature. DFT can also misrank two forms, as r²SCAN puts rutile above anatase, and hcp Co above bcc.", "The gap of a halide in r²SCAN+rVV10 is typically 25 to 35% too narrow, by our tests."], "values": {"electronic_permittivity": 3.12, "refractive_index": 1.77, "principal_refractive_indices": [1.767, 1.767, 1.767], "birefringence": 0.0, "reflectance_below_the_gap": 0.077, "electronic_polarisability_Å3_per_formula_unit": 7.53, "electronic_permittivity_tensor": [[3.12, 0, 0], [0, 3.12, 0], [0, 0, 3.12]], "born_charges_e": [{"site": "K", "mean": 1.23}, {"site": "I", "mean": -1.23}]}, "measured": ["Measured on KI (Fm-3m): electronic permittivity 2.62.", "Measured on KI (Fm-3m): electronic permittivity 2.7.", "Measured on KI (Fm-3m): electronic permittivity 2.64 (squared refractive index extrapolated from visible to infinite wavelength).", "Measured on KI (cubic, Fm-3m): refractive index 1.667 (at 589 nm).", "Measured on KI (cubic, Fm-3m): refractive index 1.677 (at 589 nm, 298 K)."], "structure": {"cell": {"a": 4.238}, "sites": [["K", "1a", 0, 0, 0], ["I", "1b", 0.5, 0.5, 0.5]], "relaxed_in": "r²SCAN+rVV10", "starting_structure": "a calculated one from the Materials Project"}, "ground_state": {"method": "r²SCAN+rVV10", "program": "dft", "energy_above_hull_meV_per_atom": 41, "magnetic_order": "none"}, "notes_on_the_results": {"notes": ["The remaining notes are on the crystal's structure and ground state.", "The crystal lies 41 meV per atom above another structure of this formula, a measured one (COD 9008654) in space group Fm-3m."]}, "run_times": {"this_property": ["HSE06 single point (2 atoms, 32 k-points): 5 s on 16 vCPUs (Intel Xeon).", "HSE06 DFPT permittivity and Born charges with their ground state (2 atoms, 32 k-points, 144-point k-mesh for the field's response in a reduced basis, 800-point k-mesh for the sum of the electric susceptibility, 3×3×3 k-mesh for the exact exchange in that response): 43 s on 16 vCPUs (Intel Xeon).", "Together these used 13 vCPU-minutes."]}}